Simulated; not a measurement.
{"what": "The passage of one K atom through monolayer 1H-MoSe₂ with one Mo vacancy.", "series": ["Metals through monolayer 1H-MoSe₂ with one Mo vacancy (the metal changes)", "K through openings in monolayer 1H-MoSe₂ (the opening changes)", "K through sheets with one metal vacancy (the sheet changes)"], "method": "Plane-wave PAW DFT in our DFT code, with a smooth cutoff about 450 eV, Gaussian smearing of 0.01 eV, a dipole correction and a search for lower electronic states at each minimum and top. Structures, and every value that names no other method, are from r²SCAN+rVV10 on Γ alone, at its own lattice constant. The values of HSE06+rVV10, rev-vdW-DF2, RPBE are single points at those structures, and not their own minima or saddles. HSE06's rVV10 has our DFT code's own fitted damping. RPBE has no dispersion. Each value under energies includes the change that r²SCAN+rVV10 gave on a Γ-centred 3×3 k-mesh. The periodic cell is neutral, with one guest, and the sheet free-standing, with no substrate, metal film or field. Energies are static, with no zero-point or thermal terms, and with collinear spin and no spin–orbit coupling.", "search": "The learned potential PET-MAD-S 1.6 proposed the structures: it dropped the atom on up to ten spots of each face (or of one, where they're alike) and put it at 16 random places in the sheet, all within 2.5 Å of the defect's middle, and relaxed 5 ways through, of which 1 had its minima relaxed in DFT. The minima and tops given here were then relaxed in r²SCAN+rVV10, with every atom free and the cell fixed, the tops by a climbing elastic band. The atom was also dropped into the widest channel in r²SCAN+rVV10 itself. The path is the lowest over all those hops, which may be joined through copies by symmetry. Hops that looked far lower than the highest weren't climbed. No path was tried on which the atom stays behind in place of one of the sheet's, so a lower route may exist. The landings and the path were chosen on the coarser k-mesh. In choosing the deepest minimum, one more within 0.15 eV of the lowest was also compared on the finer one.", "lab_check": "The barriers are unchecked, as we found no measured one for a metal's passage through a known opening. Against related measurements, mostly on supported sheets or bulk crystals, r²SCAN+rVV10 missed two of our marks. Taking a top under the free atom's energy plus 0.3 eV as passable, it gave 4 of 5 reported outcomes (3 of them inferred with DFT's help), but not the only one that was blocked, Au at bilayer silica. For K on graphene it gave a binding 46% (0.46 eV) stronger, and a height just over 7% lower, than those on graphite, against marks of 25% and 7%. It met our marks on 6 bond lengths in graphene's holes (1.2% off on average; 4 are EXAFS fits of N-doped carbon powders) and on adatoms' sites and magnetism (5 of 6 right, but not Co's site).", "known_errors": "The search can miss a lower path or minimum. A second one, with other random starts and twice the effort, moved 5 of 58 random cases' barriers by over 0.1 eV: one down by 0.4 eV (53%), and four up by 8 to 14%. Another learned potential led DFT to a barrier over 0.1 eV lower in 2 of 27 (by 4 to 5%), and to such a deeper minimum in 1 of 28 (by 7% of its binding). Cells about twice as large moved 10 barriers by 0.05 eV on average (1.5% of their mean, but 45% of the smallest), and their binding energies by up to 7%, though the cases that depend most on the k-mesh weren't among them. In 4 cases VASP, on the same structures, differed by up to 0.02 eV in the barrier (at most 8%) and up to 0.13 eV in the binding energy (29% of that one).", "definitions": "A minimum counts if the guest has pulled none of the sheet's atoms from its place and lies within 3.3 Å of the defect's axis, or else only where no other was found. A landing is the lowest such one that an atom dropped from that side relaxed into, which can lie within the sheet, or at which the proposed paths stopped at over 2.2 Å from the middle on that side, if the way from there has the same top. A barrier is the path's top over that landing, so it leaves out the energy to get away again afterwards. The binding energy is the free atom's and the empty sheet's, less that of the deepest minimum that counts, which needn't lie on the path. A height is over the sheet's middle plane, as that lies about the atom. The solid metal is bcc K.", "empty_sheet": {"cell": "Mo26Se54", "unstrained_lattice_constant_A": 3.304, "faces_are_alike": true, "widest_straight_channel_radius_to_the_nuclei_A": 1.9, "cell_moment_muB": {"r²SCAN+rVV10": 4.0, "HSE06+rVV10": 4.0, "rev-vdW-DF2": 4.0, "RPBE": 4.0}, "highest_filled_and_lowest_empty_level_from_the_upper_vacuum_eV": {"r²SCAN+rVV10": [-5.33, -4.96], "HSE06+rVV10": [-5.62, -4.79]}, "about": "This is the lowest form that was found from starts near the plain cut. One whose atoms have hopped to other sites could be lower.", "largest_move_as_the_opening_relaxed_A": 0.11}, "free_atom_moment_muB": {"r²SCAN+rVV10": 1.0, "HSE06+rVV10": 1.0, "rev-vdW-DF2": 1.0, "RPBE": 1.0}, "outcome": "In r²SCAN+rVV10 the cell's moment is 3 μB at the upper landing and 1 at the top, so the barrier assumes that the spin changes freely on the way.", "energies": {"barrier_from_above_eV": {"r²SCAN+rVV10": 2.5, "HSE06+rVV10": 2.23, "rev-vdW-DF2": 2.35, "RPBE": 2.58}, "binding_energy_eV": {"r²SCAN+rVV10": 3.0, "HSE06+rVV10": 2.95, "rev-vdW-DF2": 2.67, "RPBE": 2.3}, "top_over_the_free_atom_eV": {"r²SCAN+rVV10": -0.5, "HSE06+rVV10": -0.72, "rev-vdW-DF2": -0.32, "RPBE": 0.28}, "deepest_minimum_over_the_solid_metal_eV": {"r²SCAN+rVV10": -2.08}, "top_over_the_solid_metal_eV": {"r²SCAN+rVV10": 0.42}, "deepest_minimum_over_an_adatom_on_the_perfect_sheet_eV": {"r²SCAN+rVV10": -1.38, "HSE06+rVV10": -1.37, "rev-vdW-DF2": -1.4, "RPBE": -1.44}, "top_over_an_adatom_on_the_perfect_sheet_eV": {"r²SCAN+rVV10": 1.12, "HSE06+rVV10": 0.86, "rev-vdW-DF2": 0.95, "RPBE": 1.14}}, "agreement": {"barrier_from_above": "The 4 functionals span 0.35 eV (14% of r²SCAN+rVV10's value), and agree on the sign.", "binding_energy": "The 4 functionals span 0.70 eV (23% of r²SCAN+rVV10's value), and agree on the sign.", "top_over_the_free_atom": "The 4 functionals span 1.00 eV (200% of r²SCAN+rVV10's value), and differ in sign."}, "rates": {"about": "log₁₀ of the passages a second of an atom at the upper landing, by Arrhenius's law with an assumed, and not calculated, attempt frequency of 10¹³ per second. It leaves out getting away on the far side, and the atom's leaving by easier ways.", "at_100_C": {"r²SCAN+rVV10": -20.8, "HSE06+rVV10": -17.1, "rev-vdW-DF2": -18.7, "RPBE": -21.8, "spread_in_decades": 4.7}, "at_400_C": {"r²SCAN+rVV10": -5.7, "HSE06+rVV10": -3.7, "rev-vdW-DF2": -4.6, "RPBE": -6.3, "spread_in_decades": 2.6}}, "landing_from_above": {"height_A": 4.11, "nearest_neighbours_A": {"Se": [3.13, 3.2, 3.2]}, "guest_hirshfeld_moment_muB": 0.01, "guest_bader_charge_e": 0.88, "largest_move_of_a_sheet_atom_A": 0.37, "cell_moment_muB": {"r²SCAN+rVV10": 3.0, "HSE06+rVV10": 3.0, "rev-vdW-DF2": 3.0, "RPBE": 3.0}, "highest_filled_and_lowest_empty_level_from_the_upper_vacuum_eV": {"r²SCAN+rVV10": [-4.33, -4.0], "HSE06+rVV10": [-4.62, -3.87]}}, "top_of_the_path": {"height_A": 1.81, "nearest_neighbours_A": {"Se": [2.73, 2.73, 2.73]}, "guest_hirshfeld_moment_muB": 0.0, "guest_bader_charge_e": 0.76, "largest_move_of_a_sheet_atom_A": 1.09, "cell_moment_muB": {"r²SCAN+rVV10": 1.0, "HSE06+rVV10": 1.0, "rev-vdW-DF2": 1.0, "RPBE": 1.0}, "highest_filled_and_lowest_empty_level_from_the_upper_vacuum_eV": {"r²SCAN+rVV10": [-5.13, -4.78], "HSE06+rVV10": [-5.39, -4.7]}, "energy_of_bending_the_sheet_alone_eV": 2.38}, "path": {"about": "From above to below, in r²SCAN+rVV10, without the finer mesh. Energies count from the landing from above, and the images' include the smearing's entropy.", "steps": [{"minimum_eV": 0.0, "height_A": 4.11, "nearest_neighbours_A": {"Se": [3.13, 3.2, 3.2]}}, {"hop": "climbed", "top_eV": 2.5, "images_height_A": [4.11, 3.78, 2.95, 1.81, 1.06, 0.64, 0.39, 0.04], "images_eV": [0.0, 0.35, 1.39, 2.5, 2.16, 1.89, 1.82, 1.81], "images_cell_moment_muB": [3.0, 3.0, 1.0, 1.0, 1.0, 1.0, 1.0, 1.0]}, {"minimum_eV": 1.81, "height_A": 0.04, "nearest_neighbours_A": {"Se": [2.85, 2.86, 2.87, 2.87, 2.87, 2.89], "Mo": [3.45, 3.45, 3.46, 3.46, 3.48, 3.48]}}, {"hop": "climbed", "top_eV": 2.5, "images_height_A": [0.04, -0.47, -0.85, -1.81, -2.56, -3.43, -3.91, -4.11], "images_eV": [1.81, 1.84, 2.02, 2.5, 1.97, 0.65, 0.24, 0.0], "images_cell_moment_muB": [1.0, 1.0, 1.0, 1.0, 1.0, 1.0, 3.0, 3.0]}, {"minimum_eV": 0.0, "height_A": -4.11, "nearest_neighbours_A": {"Se": [3.13, 3.2, 3.2]}}], "crosses_this_far_from_the_axis_A": 0.0}, "structures": {"about": "Cartesian positions in Å, from r²SCAN+rVV10, of the guest and of 24 of the sheet's atoms about its way.", "cell": [[14.866, 8.583, 0.0], [-14.866, 8.583, 0.0], [0.0, 0.0, 17.0]], "empty": ["Mo 3.31 0.01 0.00", "Se 4.94 -0.96 1.66", "Se 4.94 -0.96 -1.66", "Se -3.25 1.88 1.64", "Se -3.25 1.88 -1.64", "Se 1.57 -0.91 1.59", "Se 1.57 -0.91 -1.59", "Mo -1.61 2.92 0.00", "Se 0.03 1.91 1.59", "Se 0.03 1.91 -1.59", "Mo 1.69 2.92 0.00", "Se 3.31 1.91 1.66", "Se 3.31 1.91 -1.66", "Se 1.66 4.81 1.67", "Se 1.66 4.81 -1.67", "Mo -1.68 -2.93 0.00", "Se 0.00 -3.82 1.66", "Se 0.00 -3.82 -1.66", "Mo 1.65 -2.88 0.00", "Se 3.30 -3.80 1.66", "Se 3.30 -3.80 -1.66", "Mo -3.33 -0.07 0.00", "Se -1.64 -0.98 1.59", "Se -1.64 -0.98 -1.59"], "landing_from_above": ["K -0.01 0.00 4.14", "Mo 3.30 -0.02 0.00", "Se 4.95 -0.98 1.64", "Se 4.94 -0.96 -1.67", "Se -3.28 1.87 1.67", "Se -3.23 1.90 -1.62", "Se 1.58 -0.96 1.54", "Se 1.62 -1.01 -1.66", "Mo -1.62 2.94 0.09", "Se 0.00 2.15 1.86", "Se 0.00 1.83 -1.38", "Mo 1.63 2.94 0.09", "Se 3.29 1.88 1.68", "Se 3.24 1.90 -1.62", "Se 1.68 4.86 1.71", "Se 1.65 4.80 -1.62", "Mo -1.69 -2.93 -0.05", "Se 0.00 -3.82 1.61", "Se 0.00 -3.84 -1.69", "Mo 1.69 -2.93 -0.05", "Se 3.32 -3.83 1.65", "Se 3.34 -3.85 -1.70", "Mo -3.30 -0.03 -0.01", "Se -1.59 -0.97 1.53", "Se -1.64 -1.02 -1.67"], "top_of_the_path": ["K 0.07 0.04 2.13", "Mo 3.46 -0.07 0.25", "Se 5.24 -1.04 1.70", "Se 4.92 -0.95 -1.61", "Se -3.32 1.88 1.71", "Se -3.18 1.86 -1.54", "Se 2.39 -1.40 2.13", "Se 1.56 -0.91 -1.09", "Mo -1.65 3.05 0.17", "Se -0.02 2.77 2.14", "Se -0.01 1.80 -1.08", "Mo 1.67 3.03 0.25", "Se 3.35 1.94 1.82", "Se 3.18 1.83 -1.44", "Se 1.72 5.06 1.70", "Se 1.63 4.73 -1.61", "Mo -1.80 -2.95 0.07", "Se -0.03 -3.81 1.71", "Se 0.02 -3.68 -1.55", "Mo 1.82 -2.96 0.17", "Se 3.50 -4.01 1.68", "Se 3.32 -3.80 -1.65", "Mo -3.46 -0.09 0.08", "Se -2.29 -1.32 1.92", "Se -1.73 -1.00 -1.45"]}, "run_times": ["relaxation with r²SCAN+rVV10 in our DFT code (3 atoms): 7 s on 8 vCPUs (AMD EPYC).", "starting structures, relaxed by the learned potential PET-MAD-S 1.6 (80 atoms): 45 s on 4 vCPUs (AMD EPYC).", "r²SCAN+rVV10 relaxations in our DFT code, with searches for lower electronic states, 27 runs (80 to 81 atoms): 198 to 2,159 s each on 16 vCPUs (AMD EPYC, Intel Xeon).", "a search for resting places and paths, by the learned potential PET-MAD-S 1.6 (81 atoms): 793 s on 8 vCPUs (AMD EPYC).", "r²SCAN+rVV10 climbing elastic band in our DFT code, with a search for lower electronic states at its top, 2 runs (81 atoms): 1,907 to 2,768 s each on 16 vCPUs (Intel Xeon).", "single points in our DFT code, with searches for lower electronic states, by r²SCAN+rVV10, rev-vdW-DF2, RPBE, 5 runs (1 to 81 atoms): 61 to 7,437 s each on 16 vCPUs (AMD EPYC, AMD EPYC 9755, Intel Xeon).", "HSE06+rVV10 single point in our DFT code, started from r²SCAN+rVV10's, with searches for lower electronic states, 2 runs (81 atoms): 87 to 149 s each on one H100.", "single points in our DFT code, with searches for lower electronic states, by r²SCAN+rVV10 (80 atoms): 246 s on 16 vCPUs (Intel Xeon).", "HSE06+rVV10 single point in our DFT code, started from r²SCAN+rVV10's, with searches for lower electronic states, 2 runs (1 to 80 atoms): 13 to 81 s each on one H200.", "r²SCAN+rVV10 relaxation of the solid metal in our DFT code (1 atoms): 17 s on 8 vCPUs (AMD EPYC)."]}